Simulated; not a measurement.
{"formula": "Sc8OS3", "space_group": "R-3m", "property": "orbital make-up of the electronic states", "method": {"name": "r²SCAN, with Löwdin's projections of the states", "program": "our DFT code", "known_error": "In our tests on 61 crystals, our DFT code and VASP agreed within 0.05 eV on a centre and 1 point on a share nine times in ten, but another choice of orbitals often changes a share by 10 to 60% of itself, and typically moves a centre by 0.1 eV, or by 0.3 for an early metal's d and 0.7 for a metal's p."}, "notes": ["Our DFT code projects the states on free atoms' orbitals, made orthogonal by Löwdin's method, and our own script averages over energy, so counts and shares are approximate.", "A shell's centre is the mean energy of the middle 80% of its filled states, over all its element's atoms, and its marks are the means around their 10% and 90% points. Its count includes its share of the bonds, so a formally empty shell has one too.", "What a shell has below the lowest energy that is counted, as in the 2s bands of N, O and F, is left out, so its count can be short.", "Energies are from the Fermi level, and states are counted down to −12 eV. A shell may have gaps between its marks, so its centre is a mean and needn't be a level. Weight in a distant band can pull a mark far out, and the centre too.", "Densities of states are of both spins, and are converged to about 5%, except beside narrow peaks and in dips. Those at the Fermi level are averaged over about 0.1 eV, so beside a steep edge they take in its tail.", "The rest of the states lies in shells that aren't named, such as most elements' outer s, or in no orbital, as between the atoms. Most metals' empty p shells aren't projected on, so their neighbours' counts and shares take in part of that weight.", "The d shell of Sc is wide enough to take in part of the neighbours' states, so its weight in the filled states and at the Fermi level can be too high."], "caution": "The crystal's structure or ground state is in some doubt; see the notes after the results.", "structure": {"cell": {"a": 6.979, "c": 16.581}, "sites": [["Sc", "6c", 0, 0, 0.2453], ["Sc", "18h", 0.1514, 0.8486, 0.0837], ["O", "3a", 0, 0, 0], ["S", "9e", 0.5, 0, 0]], "relaxed_in": "r²SCAN", "starting_structure": "a calculated one from the Alexandria database"}, "values": {"filled_shells": {"Sc 3d": {"electrons_per_atom": 1.8, "centre_eV": -1.77, "lower_mark_eV": -6.0, "upper_mark_eV": -0.2}, "O 2p": {"electrons_per_atom": 5.0, "centre_eV": -6.46, "lower_mark_eV": -7.0, "upper_mark_eV": -5.6}, "S 3p": {"electrons_per_atom": 4.7, "centre_eV": -5.6, "lower_mark_eV": -6.8, "upper_mark_eV": -4.3}}, "states_at_the_fermi_level_per_eV_per_atom": 0.65, "mean_states_per_eV_per_atom_in_ranges_from_the_fermi_level": {"−1.5 to 0 eV": 0.68, "−0.3 to 0 eV": 0.66, "0 to 0.3 eV": 0.78, "0 to 1.5 eV": 0.88}, "shares_at_the_fermi_level_percent": {"Sc 3d": 86, "S 3p": 2, "O 2p": 1, "the rest": 11}, "states_at_the_fermi_level_per_eV_per_atom_of_its_element": {"Sc 3d": 0.84, "O 2p": 0.055, "S 3p": 0.048}}, "ground_state": {"method": "r²SCAN", "program": "our DFT code", "energy_above_hull_meV_per_atom": 95, "magnetic_order": "ferromagnetic", "kind_of_order_is_decided_in_this_method": false}, "notes_on_the_results": {"notes": ["Within 1.5 eV of the Fermi level the density of states, per eV and atom and averaged over about 0.1 eV, is highest (1.12) at the upper end of that range. Within 1.5 eV of the Fermi level it is lowest (0.49) at the lower end of that range.", "The remaining notes are on the crystal's structure and ground state.", "The magnetic order is undecided, since a rougher run with opposed spins, which are slight within the atomic spheres, ended near or below parallel spins and wasn't followed up. DFT often gives a metal weak moments that the real one lacks, so this one's may not be real."]}, "run_times": {"this_property": ["Our DFT code, r²SCAN single point with density of states (12 atoms, 6×6×6 k-mesh, 12×12×12 k-mesh for the density of states, spin-polarised): 2.2 min on 16 vCPUs (AMD EPYC)."]}}